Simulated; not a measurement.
{"formula": "BiFeO3", "space_group": "R3m", "property": "magnetic ordering temperature, exchange couplings and magnons", "method": {"name": "r²SCAN linear response, with a classical Monte Carlo", "program": "The DFT code and UppASD 6.0.2", "known_error": "On insulators it came within a fifth of the measured ordering temperature for 10 of 16 in our first test, but within a quarter for only 3 of 11 in a second, where it gave 0.5 to 5 times the measured one."}, "notes": ["The spins are turned slightly, with all the electrons free to relax, and the energy is mapped on E = −Σ J e·e over pairs of unit vectors, so a positive J favours parallel spins.", "The magnons are from linear spin-wave theory without anisotropy.", "The response is on a k-mesh of 125 points, with 112 empty bands and a smearing of 0.05 eV.", "The response leaves out the U with which the crystal was relaxed.", "The Curie–Weiss temperature is much rougher than an ordering temperature, and can have the wrong sign where couplings compete.", "A coupling's neighbours are the number of such pairs that an atom of its first site has, on average.", "With the same couplings, quantum spins S would have mean-field and Curie–Weiss temperatures (S + 1)/S times as large as these classical ones.", "For Cr, Mn, Fe and Ni, r²SCAN's couplings are about 1.1 to 1.7 times too strong (judging by Alaei et al., arXiv:2504.15764). Classical spins order too low, which partly hides that in the temperature.", "The values leave out spin–orbit coupling.", "The remaining notes are on the crystal's structure and ground state.", "A real form can lie above another if it is made at high pressure or temperature. DFT can also misrank two forms, as r²SCAN puts rutile above anatase, and hcp Co above bcc.", "In our tests on oxides, the gap in r²SCAN with a U missed measured ones by 0.5 eV on average, and was about as often too wide as too narrow.", "r²SCAN+U can choose the wrong magnetic order, or give one to a crystal that really has none."], "structure": {"cell": {"a": 5.626, "c": 7.113}, "sites": [["Bi", "3a", 0, 0, 0], ["Fe", "3a", 0, 0, 0.4245], ["O", "9b", 0.1575, 0.8425, 0.2181]], "relaxed_in": "r²SCAN+U (U = 2.5 eV on Fe)", "starting_structure": "a calculated one from the Materials Project"}, "values": {"neel_temperature_K": 666, "mean_field_temperature_K": 931, "curie_weiss_temperature_K": -947, "model_keeps_the_order": true, "magnon_bandwidth_meV": 111, "fastest_magnon_speed_km_per_s": 40, "mean_spins_with_what_they_induce_μB": {"Fe": 4.69}, "chief_couplings": [{"pair": "Fe–Fe", "distance_Å": 4.02, "neighbours": 6, "spins": "opposed", "J_meV": -40.6}, {"pair": "Fe–Fe", "distance_Å": 5.63, "neighbours": 6, "spins": "parallel", "J_meV": -1.9}, {"pair": "Fe–Fe", "distance_Å": 5.75, "neighbours": 6, "spins": "parallel", "J_meV": 1.0}]}, "measured": ["Measured on BiFeO3 (R3c): Néel temperature 673 K (approximate, G-type).", "Measured on BiFeO3 (rhombohedrally distorted perovskite, R3c): Néel temperature 640 K (G-type).", "Measured on BiFeO3 (R3c): Néel temperature 370 °C (G-type).", "Measured on FeBiO3 (R3c): highest magnon energy 72.5 meV (at 5 K, by inelastic neutron scattering, on co-aligned single crystals)."], "ground_state": {"method": "r²SCAN+U", "program": "dft", "energy_above_hull_meV_per_atom": 23, "magnetic_order": "antiferromagnetic"}, "notes_on_the_results": {"notes": ["In this calculation it is an insulator.", "All of one atom's couplings add up to: Fe +241 meV. In such a sum each counts as positive where it favours this order. The model fades them out between 7 and 14 Å, and each sum is of the faded ones, though the chief couplings are given whole. In the model, parallel spins lie 243 meV per spin above this order, with the structure held.", "In the model this order is stable against every small turn, so no spiral, canting or other order lies lower.", "The remaining notes are on the crystal's structure and ground state.", "Another structure of this formula, a measured one (COD 2102909) in space group R3c, lies 20 meV per atom below the crystal."]}, "run_times": {"this_property": ["r²SCAN single point (10 atoms, 5×5×5 k-mesh, spin-polarised, light settings): 6 s on 4 vCPUs (AMD EPYC).", "r²SCAN single point with exchange couplings (10 atoms, 5×5×5 k-mesh, spin-polarised): 30 s on 16 vCPUs (AMD EPYC).", "UppASD, classical Heisenberg Monte Carlo temperature scan with the model's ground state and spin waves (2 spins and 176 couplings per cell, supercells of some thousands of spins): 23 s on 16 vCPUs (AMD EPYC).", "Together these used 15 vCPU-minutes."]}}